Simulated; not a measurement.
{"formula": "VRuAs", "space_group": "Pnma", "property": "magnetic ordering temperature, exchange couplings and magnons", "method": {"name": "r²SCAN linear response, with a classical Monte Carlo", "program": "The DFT code and UppASD 6.0.2"}, "notes": ["The spins are turned slightly, with all the electrons free to relax, and the energy is mapped on E = −Σ J e·e over pairs of unit vectors, so a positive J favours parallel spins.", "The model leaves out anisotropy, which can hold a collinear order against a small gain.", "The Curie–Weiss temperature is much rougher than an ordering temperature, and can have the wrong sign where couplings compete.", "A coupling's neighbours are the number of such pairs that an atom of its first site has, on average.", "The remaining notes are on the crystal's structure and ground state.", "r²SCAN can give a metal moments that are too large, or that the real one lacks, and can choose the wrong order.", "r²SCAN's large moments on V made several metals' volumes over 5% too large in our tests."], "caution": "Some of these results are doubtful; see the notes after them.", "values": {"neel_temperature_K": 351, "mean_field_temperature_K": 593, "curie_weiss_temperature_K": -292, "model_keeps_the_order": false, "magnon_bandwidth_meV": null, "mean_spins_with_what_they_induce_μB": {"V": 1.97}, "chief_couplings": [{"pair": "V–V", "distance_Å": 3.23, "neighbours": 2, "spins": "parallel", "J_meV": 34.1}, {"pair": "V–V", "distance_Å": 3.26, "neighbours": 2, "spins": "opposed", "J_meV": -21.8}, {"pair": "V–V", "distance_Å": 3.96, "neighbours": 2, "spins": "parallel", "J_meV": 3.2}, {"pair": "V–V", "distance_Å": 4.95, "neighbours": 4, "spins": "opposed", "J_meV": -11.5}, {"pair": "V–V", "distance_Å": 5.03, "neighbours": 2, "spins": "parallel", "J_meV": -15.5}, {"pair": "V–V", "distance_Å": 5.31, "neighbours": 4, "spins": "opposed", "J_meV": -9.6}]}, "structure": {"cell": {"a": 6.185, "b": 3.963, "c": 7.15}, "sites": [["V", "4c", 0.0243, 0.25, 0.1773], ["Ru", "4c", 0.1557, 0.25, 0.5543], ["As", "4c", 0.2665, 0.25, 0.8743]], "relaxed_in": "r²SCAN", "starting_structure": "a calculated one from the Open Quantum Materials Database"}, "ground_state": {"method": "r²SCAN", "program": "dft", "energy_above_hull_meV_per_atom": 18, "magnetic_order": "antiferromagnetic"}, "notes_on_the_results": {"notes": ["In this calculation it is a metal. The moment on Ru (0.13 μB) counts as induced, and not as a spin. Induced moments are by Hirshfeld's partitioning.", "All of one atom's couplings add up to: V +152 meV. In such a sum each counts as positive where it favours this order. The model fades them out between 12 and 24 Å, and each sum is of the faded ones, though the chief couplings are given whole. In the model, parallel spins lie 114 meV per spin above this order, with the structure held.", "Cooled in UppASD, the model ends in a spiral or canted state, 0.49 meV per spin below this order. That gain is 0.6% of the cooled state's energy. In that state the V–V pairs at 3.26 Å that are opposed in this order have a mean cosine of −0.89, and the V–V pairs at 5.03 Å that are parallel in this order have a mean cosine of +0.61.", "In a classical Monte Carlo (UppASD) the cooled state orders at 351 K, against 593 K in mean field. That state isn't the collinear order that was calculated, but is nearly level with it and has no net moment either, so its temperatures are taken for the crystal's. Couplings that oppose this order cancel 33% of those that favour it. The Monte Carlo's figure is sensitive to errors in that share.", "The response is on a k-mesh of 512 points, with a smearing of 0.1 eV.", "A metal's distant couplings converge slowly. In our test on 142 metals of up to 16 atoms, by the force theorem, a k-mesh 1.5 times as fine, with the couplings faded out by 36 Å, changed the mean-field temperature by a median 1%. It changed those stiffnesses and magnon speeds that we would give as values by a median 3%, and one in ten by over 14%, and it reversed the order's stability against small turns in 9 of the metals.", "The remaining notes are on the crystal's structure and ground state.", "The crystal lies 18 meV per atom above another structure of this formula, one from OQMD in space group F-43m."]}, "run_times": {"this_property": ["r²SCAN single point (12 atoms, 90 k-points, spin-polarised, light settings): 18 s on 4 vCPUs (Intel Xeon).", "r²SCAN single point with exchange couplings (12 atoms, 512 k-points, spin-polarised): 4.7 min on 16 vCPUs (Intel Xeon).", "UppASD, classical Heisenberg Monte Carlo temperature scan with the model's ground state (4 spins and 2,644 couplings per cell, supercells of some thousands of spins): 4.7 min on 4 vCPUs (AMD EPYC).", "Together these used 96 vCPU-minutes."]}}